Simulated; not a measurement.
{"formula": "IrCu4Zn", "space_group": "Cmmm", "property": "Bader charges", "method": {"name": "r²SCAN, with Bader's analysis of the density", "program": "our DFT code", "known_error": "In our tests on over 100 crystals, our DFT code's and VASP's mean charges of an element differed by 0.01 e in the median, and by about 0.3 e at most, in perchlorates, where our DFT code's match a calculation with all the electrons."}, "notes": ["A Bader charge is not an oxidation state: in a salt it's usually smaller, and in an alloy it also counts how the atoms share the space.", "Our own script averages the atoms' charges, and gives any maximum of the density on a bond between two like atoms of a non-metal or metalloid to those atoms.", "Electrons between the atoms, as in an electride, count as an atom's unless the density has a maximum there.", "The values leave out spin–orbit coupling."], "structure": {"cell": {"a": 3.698, "b": 10.914, "c": 3.646}, "sites": [["Ir", "2a", 0, 0, 0], ["Cu", "4i", 0, 0.328, 0], ["Cu", "4j", 0, 0.1704, 0.5], ["Zn", "2c", 0.5, 0, 0.5]], "relaxed_in": "r²SCAN", "starting_structure": "a calculated one from the Alexandria database"}, "values": {"mean_charges_e": {"Ir": -0.75, "Cu": 0.07, "Zn": 0.47}, "mean_basin_volumes_Å3": {"Ir": 18.0, "Cu": 11.3, "Zn": 10.5}}, "ground_state": {"method": "r²SCAN", "program": "our DFT code", "energy_above_hull_meV_per_atom": 44, "magnetic_order": "none"}, "run_times": {"this_property": ["Our DFT code, r²SCAN single point with Bader charges (6 atoms, 1,200 k-points): 24 s on 4 vCPUs (AMD EPYC)."]}}